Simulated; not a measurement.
{"material": "ZrAg on Ga₂AsP(001)", "family": "metallic compounds on III–V and II–VI semiconductors", "design": {"semiconductor": "Ga2AsP", "face": "(001)", "contact": "ZrAg"}, "name": "ZrAg on Ga₂AsP(001)", "semiconductor": "Ga2AsP", "semiconductor_face": "(001)", "contact": "ZrAg", "contact_structure": "relaxed from COD 1509569", "contact_space_group": "P4/nmm", "spin": "none, so any magnetic order is left out", "terminating_element": null, "segregated_element": null, "method": "Periodic cells of alternating semiconductor and contact, each with two interfaces and its own orientation of the contact, which takes the strain. The learned potential PET-MAD chose each cell's endings and arrangement. Our DFT code then relaxed all but the semiconductor's middle in r²SCAN (PAW, 480 eV). A barrier joins r²SCAN's Fermi level to the bulk's HSE06 band edges through the electrostatic potential in that middle, with spin–orbit coupling in the valence edge. It and the interface energy are means of the cell's two interfaces. The interface energy is against the bulk semiconductor and the strained contact, whose strain energy is the learned potential's, at the chemical potentials given, which are in the middle of any range that is left free, and against the pure element for any added atoms. That with no reservoir has each cell at the potentials that favour it least, of those that the two crystals allow with the difference between the two mixed elements held as given. A relaxation has settled once its forces are under 0.12 eV/Å and the next step promises under 0.03 eV, or once they are under 0.35 eV/Å and two steps have gained under 0.03 eV.", "check_against_measurements": {"summary": "This method failed its comparison with measurements on such contacts. Against 47 published barriers of cleanly laid contacts on III–V crystals, nearly all pure metals and two on an antimony-covered face, it was 0.30 eV off (root mean square), and 0.19 eV too low on average. The difference between two contacts on one crystal was 0.22 eV off, which is worse than the 0.17 eV of predicting none, though the difference between two semiconductors under one metal did beat that. These compounds, the ordered alloys and interface energies are unchecked. So these values are this method's, and aren't known to be a real contact's.", "properties": {}}, "notes": ["arsenic's chemical potential is against its layers as r²SCAN relaxed them, which lie much further apart than in grey arsenic", "every interface is clean and at 0 K; the search lets the outer 3 to 4 Å of each crystal mix, which for a reactive metal can take up most or all of the contact, as that may be only 11 Å thick", "the search is short and can miss the lowest arrangement, and the barriers have no image lowering or band bending", "the k-mesh is shifted to leave out the zone's centre, so states at a band's very edge aren't sampled; a negative barrier means that the Fermi level lies in the band, and its size is rough", "VASP supplied the band edges' small steps from the k-mesh to the true extrema, and the spin–orbit shift", "the two mixed elements' chemical potentials differ as the energies of formation of GaAs and GaP do, or as nearly as the contact allows", "Ga₂AsP is an ordered crystal, which stands for the alloy with equal parts"], "caution": "Some of these results are doubtful; see the notes after them.", "electron_barrier_eV": 0.88, "hole_barrier_eV": 0.93, "hse06_band_gap_eV": 1.81, "interface_energy_J_per_m2": -1.28, "interface_energy_with_no_reservoir_J_per_m2": -0.75, "values_are": "means over the cells", "cells_without_a_result": 0, "barrier_standard_error_eV": 0.21, "barrier_standard_error_is": "from the difference between a cell's two interfaces", "chemical_potentials_against_the_elements_eV": {"Ga": -0.44, "As": -0.44, "P": -0.59, "Zr": -0.13, "Ag": -0.13}, "cells": [{"contact_face": "(001)", "contact_strains_percent": [1.1, 1.1], "area_angstrom2": 61.8, "formula": "Ag20As22Ga36P20Zr31", "electron_barrier_eV": 0.88, "hole_barrier_eV": 0.93, "interface_energy_J_per_m2": -1.28, "rough_electron_barriers_at_the_semiconductors_upper_and_lower_faces_from_the_field_in_its_middle_eV": [0.66, 1.09], "k_mesh": [4, 4, 1], "largest_force_eV_per_angstrom": 0.064, "relaxation_settled": true, "thickest_mixed_layer_angstrom": 1.9, "contact_atoms": 51, "contact_atoms_over_3.6_angstrom_from_the_semiconductors": 30, "structure_from_the_learned_potential": {"lattice_angstrom": [[7.861, 0.0, 0.0], [0.0, 7.861, 0.0], [0.722, 3.705, 43.24]], "species": ["Zr", "Zr", "Zr", "Zr", "Zr", "Zr", "Zr", "Zr", "Zr", "Zr", "P", "P", "P", "As", "As", "Ga", "Ga", "Ga", "Ga", "As", "As", "As", "As", "Ga", "Ga", "Ga", "Ga", "P", "P", "P", "P", "Ga", "Ga", "Ga", "Ga", "As", "As", "As", "As", "Ga", "Ga", "Ga", "Ga", "P", "P", "P", "P", "Ga", "Ga", "Ga", "Ga", "As", "As", "As", "As", "Ga", "Ga", "Ga", "Ga", "P", "P", "P", "P", "Ga", "Ga", "Ga", "Ga", "As", "As", "As", "As", "Ga", "Ga", "Ga", "Ga", "P", "P", "P", "P", "Ga", "Ga", "Ga", "Ga", "Zr", "As", "As", "As", "P", "As", "Zr", "Zr", "Zr", "Zr", "Zr", "Zr", "Zr", "Zr", "Zr", "Zr", "Ag", "Ag", "Ag", "Ag", "Ag", "Ag", "Ag", "Ag", "Ag", "Ag", "Zr", "Zr", "Zr", "Zr", "Zr", "Zr", "Zr", "Zr", "Zr", "Zr", "Ag", "Ag", "Ag", "Ag", "Ag", "Ag", "Ag", "Ag", "Ag", "Ag"], "cartesian_positions_angstrom": [[2.97, 2.04, -15.988], [7.694, 0.449, -15.947], [4.523, 6.781, -15.921], [6.129, 3.634, -15.923], [1.396, 5.204, -15.921], [0.615, 2.795, -14.084], [6.901, 5.978, -14.04], [5.315, 1.299, -14.038], [3.787, 4.393, -14.02], [2.158, 7.582, -13.85], [2.954, 2.085, -13.298], [7.607, 0.489, -13.226], [6.124, 3.618, -13.055], [4.595, 6.773, -13.029], [1.43, 5.123, -13.005], [3.896, 3.891, -11.3], [7.77, 4.021, -11.232], [0.752, 0.018, -11.097], [3.358, 7.754, -11.01], [0.096, 2.007, -9.819], [3.972, 1.933, -9.804], [7.797, 5.962, -9.768], [3.874, 5.799, -9.666], [5.944, 1.948, -8.36], [2.021, 2.007, -8.306], [5.85, 5.928, -8.283], [1.91, 5.843, -8.269], [5.902, 0.021, -6.958], [5.907, 3.922, -6.987], [1.953, 7.864, -6.98], [1.959, 3.916, -6.921], [0.0, 0.0, -5.61], [7.861, 3.931, -5.61], [3.93, 7.862, -5.61], [3.93, 3.931, -5.61], [0.0, 1.965, -4.171], [0.0, 5.896, -4.171], [3.93, 1.965, -4.171], [3.93, 5.896, -4.171], [5.896, 1.965, -2.731], [5.896, 5.896, -2.731], [1.965, 1.965, -2.731], [1.965, 5.896, -2.731], [5.896, 0.0, -1.39], [5.896, 3.931, -1.39], [1.965, 7.862, -1.39], [1.965, 3.931, -1.39], [0.0, 0.0, -0.048], [7.861, 3.931, -0.048], [3.93, 7.862, -0.048], [3.93, 3.931, -0.048], [0.0, 1.965, 1.39], [0.0, 5.896, 1.39], [3.93, 1.965, 1.39], [3.93, 5.896, 1.39], [5.896, 1.965, 2.83], [5.896, 5.896, 2.83], [1.965, 1.965, 2.83], [1.965, 5.896, 2.83], [5.896, 0.0, 4.172], [5.896, 3.931, 4.172], [1.965, 7.862, 4.172], [1.965, 3.931, 4.172], [0.0, 0.0, 5.513], [7.861, 3.931, 5.513], [3.93, 7.862, 5.513], [3.93, 3.931, 5.513], [-0.024, 1.957, 7.001], [-0.05, 5.899, 6.952], [4.002, 1.954, 6.949], [3.942, 5.905, 6.944], [2.026, 1.978, 8.305], [1.943, 5.98, 8.302], [5.869, 5.855, 8.423], [5.884, 1.942, 8.512], [2.015, 4.0, 9.626], [5.919, 7.786, 9.821], [5.847, 3.922, 9.825], [2.031, 0.046, 9.842], [0.031, 6.933, 10.86], [3.999, 7.093, 11.041], [3.909, 4.514, 11.102], [7.8, 4.49, 11.161], [1.594, 2.254, 11.418], [7.598, 1.768, 13.253], [4.463, 0.327, 13.255], [1.319, 6.608, 13.287], [2.953, 3.363, 13.299], [6.07, 4.973, 13.316], [3.684, 5.762, 14.112], [0.584, 4.174, 14.137], [5.272, 2.624, 14.273], [6.826, 7.313, 14.298], [2.127, 1.056, 14.357], [2.915, 3.429, 16.115], [7.619, 1.835, 16.142], [4.479, 0.232, 16.149], [6.05, 4.972, 16.156], [1.34, 6.521, 16.159], [2.122, 1.058, 17.706], [6.839, 7.332, 17.717], [3.696, 5.755, 17.717], [0.557, 4.178, 17.711], [5.261, 2.612, 17.707], [1.337, 6.547, 19.174], [6.057, 4.969, 19.175], [2.912, 3.401, 19.168], [7.622, 1.826, 19.173], [4.477, 0.254, 19.17], [2.121, 1.038, 20.766], [6.837, 7.327, 20.767], [3.696, 5.753, 20.767], [0.553, 4.179, 20.766], [5.266, 2.607, 20.765], [1.333, 6.541, 22.679], [6.057, 4.968, 22.679], [2.91, 3.394, 22.68], [7.623, 1.822, 22.683], [4.479, 0.254, 22.681], [2.12, 1.035, 24.283], [6.834, 7.329, 24.28], [3.696, 5.76, 24.266], [0.555, 4.181, 24.275], [5.27, 2.62, 24.281], [1.326, 6.543, 25.733], [6.067, 4.972, 25.74], [2.91, 3.385, 25.732], [7.616, 1.822, 25.739], [4.486, 0.27, 25.747]]}, "structure_relaxed_in_r2scan": {"lattice_angstrom": [[7.861, 0.0, 0.0], [0.0, 7.861, 0.0], [0.708, 3.765, 43.302]], "species": ["Zr", "Zr", "Zr", "Zr", "Zr", "Zr", "Zr", "Zr", "Zr", "Zr", "P", "P", "P", "As", "As", "Ga", "Ga", "Ga", "Ga", "As", "As", "As", "As", "Ga", "Ga", "Ga", "Ga", "P", "P", "P", "P", "Ga", "Ga", "Ga", "Ga", "As", "As", "As", "As", "Ga", "Ga", "Ga", "Ga", "P", "P", "P", "P", "Ga", "Ga", "Ga", "Ga", "As", "As", "As", "As", "Ga", "Ga", "Ga", "Ga", "P", "P", "P", "P", "Ga", "Ga", "Ga", "Ga", "As", "As", "As", "As", "Ga", "Ga", "Ga", "Ga", "P", "P", "P", "P", "Ga", "Ga", "Ga", "Ga", "Zr", "As", "As", "As", "P", "As", "Zr", "Zr", "Zr", "Zr", "Zr", "Zr", "Zr", "Zr", "Zr", "Zr", "Ag", "Ag", "Ag", "Ag", "Ag", "Ag", "Ag", "Ag", "Ag", "Ag", "Zr", "Zr", "Zr", "Zr", "Zr", "Zr", "Zr", "Zr", "Zr", "Zr", "Ag", "Ag", "Ag", "Ag", "Ag", "Ag", "Ag", "Ag", "Ag", "Ag"], "cartesian_positions_angstrom": [[2.988, 1.992, -16.05], [7.704, 0.388, -15.994], [4.527, 6.737, -15.943], [6.147, 3.604, -15.968], [1.401, 5.177, -15.955], [0.622, 2.758, -14.123], [6.909, 5.946, -14.042], [5.329, 1.263, -14.02], [3.795, 4.347, -13.955], [2.163, 7.536, -13.832], [2.954, 2.029, -13.375], [7.632, 0.46, -13.255], [6.15, 3.582, -13.082], [4.6, 6.748, -13.028], [1.413, 5.077, -13.016], [3.889, 3.976, -11.259], [7.726, 4.002, -11.243], [0.754, 0.015, -11.116], [3.34, 7.77, -11.032], [0.089, 1.998, -9.81], [3.964, 1.959, -9.809], [7.792, 5.957, -9.775], [3.874, 5.842, -9.632], [5.931, 1.955, -8.364], [2.021, 2.011, -8.304], [5.863, 5.944, -8.268], [1.894, 5.851, -8.26], [5.905, 0.036, -6.946], [5.907, 3.928, -6.982], [1.951, 7.871, -6.97], [1.958, 3.92, -6.914], [0.0, 0.0, -5.61], [7.861, 3.931, -5.61], [3.93, 7.862, -5.61], [3.93, 3.931, -5.61], [0.0, 1.965, -4.171], [0.0, 5.896, -4.171], [3.93, 1.965, -4.171], [3.93, 5.896, -4.171], [5.896, 1.965, -2.731], [5.896, 5.896, -2.731], [1.965, 1.965, -2.731], [1.965, 5.896, -2.731], [5.896, 0.0, -1.39], [5.896, 3.931, -1.39], [1.965, 7.862, -1.39], [1.965, 3.931, -1.39], [0.0, 0.0, -0.048], [7.861, 3.931, -0.048], [3.93, 7.862, -0.048], [3.93, 3.931, -0.048], [0.0, 1.965, 1.39], [0.0, 5.896, 1.39], [3.93, 1.965, 1.39], [3.93, 5.896, 1.39], [5.896, 1.965, 2.83], [5.896, 5.896, 2.83], [1.965, 1.965, 2.83], [1.965, 5.896, 2.83], [5.896, 0.0, 4.172], [5.896, 3.931, 4.172], [1.965, 7.862, 4.172], [1.965, 3.931, 4.172], [0.0, 0.0, 5.513], [7.861, 3.931, 5.513], [3.93, 7.862, 5.513], [3.93, 3.931, 5.513], [-0.033, 1.951, 6.993], [-0.036, 5.895, 6.944], [4.021, 1.946, 6.947], [3.947, 5.901, 6.944], [2.029, 1.97, 8.281], [1.95, 5.98, 8.321], [5.883, 5.82, 8.425], [5.894, 1.911, 8.547], [1.993, 3.968, 9.584], [5.942, 7.737, 9.818], [5.834, 3.897, 9.848], [2.048, 0.05, 9.83], [0.085, 6.925, 10.902], [4.006, 7.081, 11.072], [3.879, 4.487, 11.151], [7.788, 4.455, 11.157], [1.722, 2.287, 11.44], [7.616, 1.818, 13.204], [4.449, 0.38, 13.218], [1.291, 6.649, 13.289], [2.923, 3.425, 13.37], [6.068, 5.038, 13.274], [3.672, 5.822, 14.121], [0.565, 4.22, 14.144], [5.274, 2.685, 14.233], [6.816, 7.373, 14.316], [2.11, 1.09, 14.388], [2.919, 3.48, 16.164], [7.581, 1.884, 16.18], [4.469, 0.273, 16.171], [6.037, 4.999, 16.166], [1.33, 6.56, 16.2], [2.107, 1.09, 17.718], [6.826, 7.359, 17.728], [3.695, 5.801, 17.75], [0.542, 4.21, 17.734], [5.245, 2.64, 17.738], [1.325, 6.575, 19.229], [6.052, 4.996, 19.224], [2.9, 3.426, 19.223], [7.612, 1.846, 19.226], [4.471, 0.285, 19.226], [2.116, 1.062, 20.802], [6.829, 7.351, 20.807], [3.69, 5.782, 20.806], [0.545, 4.204, 20.804], [5.257, 2.636, 20.806], [1.332, 6.564, 22.685], [6.047, 4.991, 22.688], [2.904, 3.414, 22.689], [7.618, 1.844, 22.686], [4.47, 0.28, 22.692], [2.106, 1.046, 24.281], [6.831, 7.341, 24.269], [3.692, 5.779, 24.257], [0.545, 4.203, 24.258], [5.269, 2.641, 24.277], [1.317, 6.556, 25.77], [6.073, 4.988, 25.769], [2.901, 3.402, 25.74], [7.601, 1.835, 25.757], [4.485, 0.289, 25.773]]}}], "notes_on_the_results": {"notes": ["in cell 1 the two interfaces together are rich in the semiconductor's anions, as the search could choose among a face's endings and add atoms; a real contact with fewer to draw on could have another barrier", "in its cell the two crystals have mixed, so the interface isn't abrupt: the barrier there is that of the mixed layer found, and not of the contact's own crystal and face, and the interface energy includes the heat of that reaction, as far as this thin cell and short search let it go", "the search could add or remove atoms at the chemical potentials given, as if from a reservoir, and the interface energy includes what that gained; had the two crystals been their only source, with pure elements left over or the alloy's proportions shifted, the same cells would give −0.75 J/m², or less if those elements reacted in turn", "along (001) this ordered alloy is a stack of pure planes, and the search tried only three of each face's four endings, so which parent compound's layer meets the contact, and a surplus of up to a plane, may come from that limit or from only a slight preference"]}, "run_times": ["structure search with the learned potential PET-MAD (129 atoms): 407 s on 16 vCPUs (Intel Xeon).", "r²SCAN relaxation in our DFT code (129 atoms): 176 s on 16 vCPUs (Intel Xeon).", "r²SCAN single point in our DFT code (129 atoms): 2,027 s on 16 vCPUs (Intel Xeon)."]}